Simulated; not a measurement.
{"formula": "Y2Hf2O5S2", "space_group": "I4/mmm", "property": "Seebeck coefficient against doping and temperature", "of": {"carriers": "electrons"}, "method": {"name": "Boltzmann equation at a constant relaxation time, on r²SCAN's bands with spin–orbit coupling", "program": "The DFT code and BoltzTraP2 26.3.1", "known_error": "In our only tests with gaps over 1 eV in r²SCAN, on three oxides and TiCoSb, whose gaps reach 2.2 eV, it fell short of all 14 measured coefficients, typically by a third. Our checks add no k-points between the lines that a note describes, so a value can occasionally be off by several times what they show, above all where many bands cross near an edge, as in a supercell."}, "notes": ["Each mass is that of one parabolic band with as many electrons and the same conductivity or Seebeck coefficient.", "While one sign of carrier conducts, the coefficient depends on how the relaxation time changes with energy, and not on its length. The second set of values has scattering in proportion to the density of states, which in doped crystals missed measurements by more, nearly always falling short, and sometimes had the wrong sign.", "Doping only moves the Fermi level in the static crystal's bands, which is crude at 10²¹ per cm³. Phonon drag and polarons are left out, and whether the crystal can be so doped or so heated isn't calculated.", "The remaining notes are on the crystal's structure and ground state.", "The gap in r²SCAN is typically 20 to 30% too narrow, by our tests."], "caution": "Some of these results are doubtful; see the notes after them.", "structure": {"cell": {"a": 3.91, "c": 23.669}, "sites": [["Y", "4e", 0, 0, 0.328], ["Hf", "4e", 0, 0, 0.0821], ["O", "2a", 0, 0, 0], ["O", "8g", 0, 0.5, 0.1071], ["S", "4e", 0, 0, 0.2073]], "relaxed_in": "r²SCAN", "starting_structure": "a calculated one from the Alexandria database"}, "values": {"net_doping_per_cm3": [1e+18, 1e+19, 1e+20, 1e+21], "seebeck_coefficient_microvolt_per_K": {"300 K": [-477, -280, -93, -33], "600 K": [-548, -350, -161, -62], "900 K": [-604, -406, -217, -86]}, "seebeck_coefficient_with_scattering_by_density_of_states_microvolt_per_K": {"300 K": [-465, -270, -86, -23], "600 K": [-524, -325, -126, -29], "900 K": [-556, -357, -159, -37]}, "seebeck_coefficient_by_axis_microvolt_per_K": {"a": {"300 K": [-478, -280, -93, -33], "600 K": [-548, -350, -161, -62], "900 K": [-604, -406, -217, -86]}, "c": {"300 K": [-394, -195, -21, 29], "600 K": [-472, -275, -112, -48], "900 K": [-546, -351, -182, -110]}}, "conductivity_over_relaxation_time_1e18_per_ohm_m_s": {"300 K": [0.047, 0.47, 4.6, 37], "600 K": [0.046, 0.46, 4.5, 36], "900 K": [0.044, 0.43, 4.2, 35]}, "conductivity_over_relaxation_time_by_axis_1e18_per_ohm_m_s": {"a": {"300 K": [0.07, 0.7, 6.9, 55], "600 K": [0.068, 0.68, 6.7, 54], "900 K": [0.065, 0.65, 6.4, 52]}, "c": {"300 K": [0.00082, 0.0073, 0.027, 0.081], "600 K": [0.00041, 0.0039, 0.024, 0.12], "900 K": [0.00029, 0.0028, 0.022, 0.14]}}, "fermi_level_above_the_conduction_band_bottom_eV": {"300 K": [-0.08, -0.02, 0.08, 0.38], "600 K": [-0.21, -0.09, 0.06, 0.37], "900 K": [-0.36, -0.18, 0.02, 0.36]}, "conductivity_mass_in_electron_masses": {"300 K": [0.6, 0.6, 0.61, 0.76], "600 K": [0.62, 0.62, 0.63, 0.78], "900 K": [0.65, 0.65, 0.66, 0.8]}, "seebeck_mass_in_electron_masses": {"300 K": [0.88, 0.86, 0.71, 1.1], "600 K": [0.76, 0.76, 0.73, 1.0], "900 K": [0.78, 0.78, 0.8, 1.0]}, "highest_power_factor_over_relaxation_time_1e10_W_per_m_K2_s": {"300 K": 5.0, "600 K": 15, "900 K": 28}, "doping_at_that_power_factor_per_cm3": {"300 K": 6e+20, "600 K": 7e+20, "900 K": 6e+20}, "seebeck_coefficient_at_that_power_factor_microvolt_per_K": {"300 K": -45, "600 K": -78, "900 K": -108}, "with_a_coefficient_of_at_least_100_microvolt_per_K": {"highest_power_factor_over_relaxation_time_1e10_W_per_m_K2_s": {"300 K": 5.0, "600 K": 13}, "doping_at_that_power_factor_per_cm3": {"300 K": 4e+19, "600 K": 3e+20}, "seebeck_coefficient_at_that_power_factor_microvolt_per_K": {"300 K": -167, "600 K": -100}}, "gap_of_these_bands_eV": 2.94}, "ground_state": {"method": "r²SCAN", "program": "dft", "energy_above_hull_meV_per_atom": 26, "magnetic_order": "none"}, "notes_on_the_results": {"notes": ["The bands have a gap of 2.94 eV, against a gap of 2.98 eV without spin–orbit coupling.", "Within 0.3 eV of their bottom, the conduction bands have minima at the zone-boundary point k = (0, 0, 1) (one valley), at Γ (one valley, 0.22 eV higher) and at the zone-boundary point k = (0, 0, 1) (one valley, 0.27 eV higher). Here k is in the reciprocal axes of the conventional cell. Valleys with a barrier of under 15 meV between them count as one. Where two bands cross, the interpolation can make the crossing look like a valley.", "The sums count the calculated bands' states within 1.2 eV of the band edges, with BoltzTraP2's limit on the Fermi function's argument (fd._FD_XMAX) set to 60. For the second set, our script finds the mean squared velocity at each energy in bins of 0.005 meV, on up to eight randomly shifted k-meshes.", "BoltzTraP2 interpolated the bands from 237 k-points that symmetry leaves distinct, and misses further points near the edges by about 1 meV. The crystal's lattice planes lie up to 11.8 Å apart, so each k-point near a band edge was put on a line of 16 across the zone, at right angles to those planes. As a check, the sums were repeated with lines of half as many, and with a Fourier series that is smoother from one line to the next, each time with other random shifts. That changes the given tables of Seebeck coefficients and conductivities by 2% or less, with a coefficient's size taken as at least 86 μV/K and at most 500.", "The values without an axis are for grains of all orientations side by side. It can conduct under 5% as well along c as it does at best, so the coefficient there is of little use.", "The highest power factor is sought among the dopings of 10¹⁷ to 10²¹ per cm³ that give the coefficient the carriers' own sign, and leave the Fermi level within 0.5 eV of the gap. At 300 and 600 K its coefficient is under 100 μV/K in size, so the carriers' own conduction of heat would leave a poor thermoelectric."]}, "run_times": {"this_property": ["r²SCAN+SOC single point with band energies, 3 runs (11 atoms, 49 k-points): from 8 s (bands at 30 k-points) to 12 s (bands at 36 k-points) on 16 vCPUs (AMD EPYC), summing to 31 s.", "r²SCAN+SOC single point with band energies (11 atoms, 49 k-points, bands at 157 k-points): 3.1 min on 4 vCPUs (Intel Xeon).", "BoltzTraP2, band interpolation and Boltzmann transport, 3 runs (11 atoms, 8 bands): from 12 s (133 irreducible k-points) to 15 s (237 irreducible k-points) on 4 vCPUs (AMD EPYC), summing to 40 s.", "BoltzTraP2, band interpolation and search for valleys (11 atoms, 8 bands, 86 irreducible k-points): 3 s on 4 vCPUs (Intel Xeon).", "Together these used 24 vCPU-minutes."]}}